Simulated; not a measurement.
{"material": "amorphous Al₅₅Hf₃₅Si₁₀ oxide", "nominal_atomic_percent": {"Al": 20.18, "Hf": 12.84, "O": 63.3, "Si": 3.67}, "how_its_cells_were_made": "The learned potential PET-MAD-S 1.6 cooled 6 melts of about 100 atoms (starting temperature 4100 to 4400 K) at 91 to 97 K/ps, with its pressure corrected to DFT's, to 45% of their starting temperature, and then to 300 K in a few ps. VASP, in r²SCAN+rVV10 without spin, then relaxed each glass's atoms and volume at 0 K. Springs kept the hot anions from pairing. So fast a quench leaves more disorder than a real glass has, and the composition may really crystallise or unmix.", "cell": "Number 4 of 6. One cell's values scatter about the glass's.", "atoms_in_the_cell": {"Al": 20, "Hf": 13, "O": 64, "Si": 4}, "structure": {"method": "A learned potential's quench, last relaxed in r²SCAN+rVV10 by our DFT code.", "cubic_cell_side_angstrom": 10.519, "positions_angstrom": {"Al": [[1.19, 2.05, 2.58], [3.96, 7.08, 5.45], [4.78, 8.96, 3.83], [5.66, 6.87, 10.3], [1.28, 3.44, 10.29], [3.02, 9.05, 10.02], [10.3, 5.07, 8.13], [2.02, 5.49, 5.91], [3.88, 3.66, 6.17], [6.07, 5.76, 7.09], [0.62, 3.07, 5.72], [1.35, 4.89, 2.79], [7.8, 4.12, 5.83], [8.22, 6.7, 1.33], [6.52, 3.2, 7.9], [2.4, 8.46, 7.56], [7.21, 9.56, 0.32], [0.02, 10.43, 6.53], [7.03, 1.32, 9.77], [6.72, 6.82, 4.24]], "Hf": [[0.58, 9.54, 2.43], [5.9, 1.25, 5.22], [8.06, 1.36, 2.1], [3.74, 6.71, 1.92], [3.64, 1.26, 8.77], [4.4, 0.5, 1.86], [5.93, 8.84, 7.73], [6.73, 4.31, 1.53], [10.33, 7.06, 5.16], [8.38, 9.45, 4.29], [0.61, 7.03, 10.45], [0.23, 0.1, 10.02], [2.7, 0.29, 5.28]], "O": [[4.67, 7.04, 3.73], [3.82, 1.55, 6.64], [10.0, 5.04, 2.87], [5.1, 4.19, 7.38], [1.42, 6.08, 4.28], [1.68, 9.74, 6.61], [5.58, 2.06, 8.96], [5.28, 2.84, 2.16], [9.93, 8.83, 9.48], [3.77, 5.32, 5.51], [5.81, 6.75, 8.6], [10.26, 8.3, 6.87], [9.12, 10.06, 2.5], [7.21, 6.11, 2.67], [6.46, 10.1, 9.34], [1.25, 3.55, 1.48], [6.72, 5.35, 5.27], [1.95, 0.0, 9.12], [5.55, 7.33, 6.24], [7.59, 4.71, 7.54], [1.18, 3.33, 3.99], [8.01, 2.25, 8.59], [6.92, 2.64, 6.21], [2.1, 3.79, 6.46], [4.55, 0.31, 3.99], [7.29, 0.81, 3.9], [3.33, 4.7, 2.78], [2.67, 2.72, 9.48], [0.8, 4.99, 9.59], [6.52, 8.65, 3.91], [3.05, 2.01, 2.47], [10.43, 2.29, 9.86], [0.76, 0.76, 1.32], [1.81, 6.31, 1.51], [9.62, 6.55, 8.82], [7.93, 5.27, 0.34], [9.37, 3.66, 5.09], [7.04, 7.84, 0.5], [7.81, 3.43, 3.04], [6.35, 0.08, 1.51], [0.04, 8.75, 4.19], [7.27, 2.52, 0.61], [10.01, 0.65, 8.09], [1.47, 8.92, 0.7], [8.43, 7.34, 4.79], [3.61, 8.89, 5.16], [3.93, 9.19, 8.25], [4.14, 7.75, 0.16], [3.92, 0.11, 0.01], [6.06, 10.24, 6.36], [1.61, 0.31, 3.58], [9.84, 2.19, 2.81], [9.01, 10.46, 5.75], [2.51, 7.07, 6.55], [0.28, 5.62, 6.55], [9.77, 7.5, 1.36], [0.9, 1.36, 5.87], [7.84, 8.31, 7.79], [3.87, 9.07, 2.31], [1.94, 7.79, 9.1], [8.48, 0.34, 0.15], [5.16, 5.6, 0.92], [4.42, 2.92, 4.6], [10.14, 3.36, 7.5]], "Si": [[9.61, 2.18, 8.45], [3.98, 3.24, 3.04], [9.41, 3.66, 3.42], [9.34, 8.03, 8.19]]}}, "density": {"method": "The volume that VASP's r²SCAN+rVV10 gave after the learned potential's quench.", "known_error": "It was 4% from the measured density (root mean square) in 45 oxide glasses and dense films.", "g_per_cm3": 5.7}, "thermal_conductivity": {"method": "Calculated by the harmonic theory of Allen and Feldman, in r²SCAN+rVV10 without spin, by our plane-wave PAW DFT code. That relaxed the cell's atoms again at its volume, to 0.003 eV/Å, and found its force constants by perturbation theory, at 500 eV and Γ. They were interpolated to 4×4×4 wavevectors, with the long-ranged forces of the Born charges. A mode's diffusivity sums its couplings to the others by the heat flux, and we gave that sum's delta function a Gaussian's standard deviation of 1.4 meV, which is four spacings of the lower half of the modes. The modes have Bose–Einstein statistics, and the structure is frozen at every temperature. Anharmonicity, the long free paths of sound waves, any electrons' heat and a film's interfaces are left out.", "known_error": "It usually reads low, and it failed its check on films. For about 55 bulk oxide glasses at room temperature, it gave a median 0.8 of the measured value, and 0.65 to 1.1 for eight in ten. About a quarter of those were measured as diffusivities, which we multiplied by our own heat capacities. For 19 oxide and nitride films the median was 0.8 too, but that range was 0.5 to 1.6, and it predicted the changes between one laboratory's films no better than assuming none. In–Zn and In–Ga–Zn oxides read 0.45 to 0.75, and no oxide of Hf or Zr could be checked. Other temperatures are nearly unchecked, and the cold values can be much lower still, as Si₃N₄'s was at 100 K.", "at_300_k_w_per_m_k": 0.951, "along_x_y_and_z_at_300_k_w_per_m_k": [0.944, 0.976, 0.933], "by_temperature_w_per_m_k": {"100 K": 0.406, "150 K": 0.601, "200 K": 0.753, "250 K": 0.867, "300 K": 0.951, "400 K": 1.06, "500 K": 1.12, "600 K": 1.16}}, "dielectric_response": {"method": "Perturbation theory in r²SCAN+rVV10 by our DFT code, on a shifted 2×2×2 mesh, with the ions' part from the harmonic modes at Γ. One soft mode can dominate that part in a cell.", "known_error": "These weren't themselves checked against measurements. In 356 oxide cells both constants were a median 2% above those of a method in VASP, whose static constant erred by about 25% against measured oxides. That one was 1.6 to 1.8 times too high for five of nine films with much La or Zr, and only 0.4 to 0.6 of the four highest measured constants, those of Nb₂O₅, SrTa₂O₆, LaLuO₃ and a bismuth borate.", "electronic_dielectric_constant": 3.36, "static_dielectric_constant": 11.7, "mean_born_charges_e": {"Al": 2.94, "Hf": 4.67, "O": -2.08, "Si": 3.36}}, "run_times": ["r²SCAN+rVV10 relaxation, perturbation theory with a field and Allen–Feldman sums in our DFT code (101 atoms): 359 s on 16 vCPUs (AMD EPYC)."]}